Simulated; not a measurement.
{"formula": "MgSc2SnO6", "space_group": "R3", "property": "lattice thermal conductivity", "of": {"temperature_K": 600}, "method": {"name": "the phonons' Boltzmann equation with three-phonon, four-phonon and isotope scattering, and wave-like tunnelling between branches, on forces from r²SCAN", "program": "The DFT code, phono3py 4.13 and FourPhonon 1.3, with our own scripts for the force constants", "known_error": "In our test of r²SCAN near 300 K on 44 crystals that are bonded in three dimensions, it lay typically 13% above single crystals' measured values and 50% above polycrystals', and one in ten was off by a factor of 2."}, "notes": ["The crystal is taken as perfectly ordered, and any mixing of its elements on one kind of site, as in a solid solution, would usually lower the conductivity, and greatly if their masses differ widely.", "The conductivity is a mean over directions, for the perfect lattice as it is at 0 K, whether or not that survives to this temperature.", "The force constants were fitted to the forces in 142 randomly displaced supercells, with Born charges found by perturbation theory with r²SCAN.", "The strongest bonds set the cubic forces' share, which says little of a loosely held atom.", "The carriers' medians are weighted by the heat that each mode carries, and that of the free path needn't be the product of the other two. These medians follow whichever modes still carry the heat, so more scattering can raise them.", "Branches are counted from the lowest at each wavevector.", "The phonons' mesh has 1,089 wavevectors, and a listed mode's share of the heat is that of all its equivalent wavevectors together. The modes nearest Γ also stand for the longer waves that the mesh misses, so their shares, and those of the lowest frequencies, depend on the mesh.", "Tunnelling between branches is in the conductivity, and is left out of the shares of the heat and of the medians.", "An element's sites are numbered in the order in which the structure lists them.", "Wavevectors q are in the reciprocal axes of the conventional cell.", "The values leave out spin–orbit coupling.", "The remaining notes are on the crystal's structure and ground state.", "The gap in r²SCAN is typically 20 to 30% too narrow, by our tests."], "values": {"conductivity_W_per_m_K": 5.1, "conductivity_by_axis_W_per_m_K": {"a": 5.2, "b": 5.2, "c": 5.0}, "isotopically_pure_conductivity_W_per_m_K": 5.1, "conductivity_in_100_nm_grains_W_per_m_K": 3.6, "conductivity_by_axis_within_one_100_nm_grain_W_per_m_K": {"a": 3.7, "b": 3.7, "c": 3.5}, "frequency_below_which_heat_is_carried_in_100_nm_grains_cm-1": {"50%": 92, "90%": 260}, "percent_of_heat_by_the_lowest_three_branches_in_100_nm_grains": 81, "lattice_thermal_diffusivity_mm2_per_s": 1.5, "isochoric_heat_capacity_MJ_per_m3_K": 3.34, "heat_carriers": {"median_free_path_nm": 35, "median_speed_km_per_s": 4.0, "median_lifetime_ps": 6.4, "percent_of_heat_capacity_that_carries_half_the_heat": 0.42}, "frequency_below_which_heat_is_carried_cm-1": {"50%": 74, "90%": 222}, "percent_of_heat_by_frequency_cm-1": {"0 to 50": 25, "50 to 100": 44, "100 to 150": 17, "150 to 200": 2, "200 to 250": 4, "250 to 300": 3, "over 300": 5}, "percent_of_heat_by_branch": {"1": 23, "2": 38, "3": 26, "4": 1, "5": 1, "6": 1, "7 to 30": 10}, "modes_that_carry_the_most_heat": [{"branch": 3, "at": "q = (1/11, 0, 0)", "equivalent_wavevectors": 6, "frequency_cm-1": 53, "speed_km_per_s": 7.8, "lifetime_ps": 20, "percent_of_heat": 8.4}, {"branch": 2, "at": "q = (1/11, 0, 1/3)", "equivalent_wavevectors": 6, "frequency_cm-1": 43, "speed_km_per_s": 4.2, "lifetime_ps": 44, "percent_of_heat": 5.5}, {"branch": 2, "at": "q = (1/11, 0, 0)", "equivalent_wavevectors": 6, "frequency_cm-1": 28, "speed_km_per_s": 4.1, "lifetime_ps": 36, "percent_of_heat": 4.3}, {"branch": 1, "at": "q = (0, 1/11, 1/3)", "equivalent_wavevectors": 6, "frequency_cm-1": 42, "speed_km_per_s": 4.1, "lifetime_ps": 31, "percent_of_heat": 3.7}, {"branch": 1, "at": "q = (1/11, 0, 0)", "equivalent_wavevectors": 6, "frequency_cm-1": 27, "speed_km_per_s": 4.2, "lifetime_ps": 27, "percent_of_heat": 3.3}, {"branch": 3, "at": "q = (0, 0, 1/3)", "equivalent_wavevectors": 2, "frequency_cm-1": 57, "speed_km_per_s": 7.0, "lifetime_ps": 20, "percent_of_heat": 3.3}, {"branch": 2, "at": "q = (0, 1/11, 1/3)", "equivalent_wavevectors": 6, "frequency_cm-1": 45, "speed_km_per_s": 4.2, "lifetime_ps": 21, "percent_of_heat": 2.7}, {"branch": 3, "at": "q = (1/11, 0, 1/3)", "equivalent_wavevectors": 6, "frequency_cm-1": 77, "speed_km_per_s": 7.1, "lifetime_ps": 6.4, "percent_of_heat": 2.3}], "heat_capacity_weighted_anharmonic_linewidth_percent_of_frequency": 3.2, "cubic_forces_at_classical_thermal_displacements_percent_of_harmonic": 21, "four_phonon_percent_of_heat_carrying_phonons_scattering": 6, "tunnelling_percent_of_conductivity": 11}, "structure": {"cell": {"a": 5.295, "c": 14.203}, "sites": [["Mg", "3a", 0, 0, 0], ["Sc", "3a", 0, 0, 0.2128], ["Sc", "3a", 0, 0, 0.7119], ["Sn", "3a", 0, 0, 0.5037], ["O", "9b", 0.0024, 0.704, 0.6043], ["O", "9b", 0.009, 0.3074, 0.1055]], "relaxed_in": "r²SCAN", "starting_structure": "a calculated one from the Alexandria database"}, "ground_state": {"method": "r²SCAN", "program": "dft", "energy_above_hull_meV_per_atom": 41, "magnetic_order": "none"}, "notes_on_the_results": {"notes": ["The conductivity would be 6% higher without four-phonon scattering, and unchanged in the relaxation-time approximation.", "Our own correction for the longest sound waves, which phono3py's mesh samples poorly, gives 14% of the conductivity.", "The grains' walls are taken to scatter every phonon. The conductivity in grains includes 0.58 W/(m K) of tunnelling, which was calculated again with the walls' scattering added to the modes' widths. The values by axis within one grain include tunnelling.", "Tunnelling isn't calculated again for the mean values without four-phonon scattering and with one isotope of each element, but is held at 0.58 W/(m K).", "By the fitted force constants, the lowest optical mode at Γ is 193 cm⁻¹, moving the atoms mostly along c, with 48% of its kinetic energy on Sc (45% on Sc1), 35% on Sn and 14% on Mg; and the lowest mode of the waves that double the cell, at q = (1/2, 0, 1/2), is 114 cm⁻¹, with 62% of its kinetic energy on Sn, 21% on Sc (15% on Sc2) and 16% on O. A mode can be low because its atoms are heavy, so these shares needn't show which atom is held most loosely.", "A separate calculation of its harmonic spectrum, by frozen waves, found no imaginary mode at its own wavevectors."]}, "run_times": {"this_property": ["Drawing of randomly displaced supercells: 2 s on 4 vCPUs (Intel Xeon).", "r²SCAN single point, 144 runs: from 8 s (30 atoms, 9 k-points) to 31 s (50 atoms, 9 k-points) on 4 vCPUs, summing to 41 min.", "r²SCAN single point, 2 runs (50 atoms, 12 k-points): 6 s each on 16 vCPUs (AMD EPYC).", "r²SCAN DFPT permittivity and Born charges with their ground state (10 atoms, 98 k-points, further k-points of its own for the field's response): 7 s on 16 vCPUs (AMD EPYC).", "phono3py and FourPhonon, phonon Boltzmann transport with three-phonon scattering and randomly sampled four-phonon processes, after a fit of force constants to given forces (10 atoms, 1,089 three-phonon q-points): 4.0 min on 16 vCPUs (AMD EPYC).", "Together these used 3.9 vCPU-hours."]}}